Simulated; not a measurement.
{"formula": "Mg3Pd4Al7", "space_group": "C2/m", "property": "relaxed structure and formation energy", "method": {"name": "r²SCAN", "program": "dft", "known_error": "On alloys and other crystals with few anions or none in our tests, it missed measured formation enthalpies by 0.05 eV per atom and volumes by 1.5% on average. Its competing phases and elements may have used any of our builds. Put on one zero, their energies agreed within 0.13 meV per atom in nine of ten, but about one magnetic run in fifty ended in another state."}, "notes": ["A learned potential took the relaxation's first steps, and DFT finished it. No distortion of lower symmetry was looked for, except any that an order of spins or orbitals brings, so the crystal may be unstable against one.", "The hull is built from a list of measured and predicted phases of these elements, in the same method. Most of those were relaxed by a learned potential and then loosely by DFT, which in a few left the potential's cell as it was.", "In our tests the cohesive energies of 22 transition metals missed by 0.4 eV per atom on average, and a compound carries its elements' errors in proportion.", "The states at the Fermi level are averaged over about 0.1 eV.", "A label such as Mg1 counts that element's sites, in the structure's order.", "The formation energy is relative to hcp Mg, fcc Pd (ferromagnetic in r²SCAN, unlike the real metal; the moments lower that metal by about 10 meV per Pd atom) and fcc Al.", "Our list of phases has no other structure of this formula, so none was compared."], "values": {"formation_energy_eV_per_atom": -0.516, "energy_above_hull_meV_per_atom": 91, "cohesive_energy_eV_per_atom": 3.85, "band_gap_eV": 0.0, "states_at_fermi_level_per_eV_per_atom": 0.31, "unenhanced_sommerfeld_coefficient_mJ_per_K2_per_mol_of_atoms": 0.74, "density_g_per_cm3": 4.81, "volume_Å3_per_atom": 16.96, "magnetic_order": "none", "dimensions_of_bonding": 3, "is_polar": false, "nearest_neighbours_Å": {"Pd–Al": 2.48, "Mg–Pd": 2.76}, "neighbours": {"Mg1": "6 Pd (2 at 2.88 and 4 at 3.33 Å, the nearest two 180° apart) and 10 Al (4 at 3.28, 4 at 3.31 and 2 at 3.35 Å)", "Mg2": "4 Pd (2 at 2.76 and 2 at 2.80 Å) and 10 Al at 2.86 to 3.27 Å", "Pd1": "6 Al at 2.54 to 2.60 Å and 3 Mg (2 at 2.80 and 1 at 2.88 Å)", "Pd2": "5 Al at 2.48 to 2.60 Å and 4 Mg (2 at 2.76 and 2 at 3.33 Å)", "Al1": "2 Pd at 2.54 Å, 6 Al (2 at 2.72 and 4 at 2.90 Å) and 4 Mg at 3.10 Å [cuboctahedron]", "Al2": "3 Pd (2 at 2.51 and 1 at 2.60 Å), 5 Al (1 at 2.72, 2 at 2.78 and 2 at 3.11 Å) and 4 Mg (1 at 2.86, 2 at 3.11 and 1 at 3.35 Å)", "Al3": "4 Pd (1 at 2.50, 1 at 2.55 and 2 at 2.60 Å), 3 Al (1 at 2.76 and 2 at 2.92 Å) and 5 Mg (1 at 3.03, 2 at 3.24 and 2 at 3.28 Å)", "Al4": "3 Pd (1 at 2.48 and 2 at 2.57 Å), 5 Al (1 at 2.76, 2 at 2.78 and 2 at 2.90 Å) and 4 Mg (1 at 2.88, 1 at 3.27 and 2 at 3.31 Å)"}, "shortest_distances_of_other_pairs_Å": {"Pd–Pd": 3.47}, "lowest_mixture_of_other_formulas": [{"formula": "MgPdAl2", "space_group": "Pnma", "share_of_atoms": 0.571, "formation_energy_eV_per_atom": -0.548, "structure_is_from": "Alexandria"}, {"formula": "Mg2Pd2Al3", "space_group": "C2/m", "share_of_atoms": 0.25, "formation_energy_eV_per_atom": -0.603, "structure_is_from": "OQMD"}, {"formula": "Pd2Al3", "space_group": "P-3m1", "share_of_atoms": 0.179, "formation_energy_eV_per_atom": -0.804, "structure_is_from": "the Materials Project"}], "energy_above_that_mixture_meV_per_atom": 91}, "structure": {"cell": {"a": 14.317, "b": 4.134, "c": 9.225, "beta": 119.53}, "sites": [["Mg", "2a", 0, 0, 0], ["Mg", "4i", 0.3172, 0, 0.3153], ["Pd", "4i", 0.114, 0, 0.8153], ["Pd", "4i", 0.3194, 0, 0.7177], ["Al", "2c", 0, 0, 0.5], ["Al", "4i", 0.1573, 0, 0.4155], ["Al", "4i", 0.318, 0, 0.9877], ["Al", "4i", 0.4918, 0, 0.7142]], "relaxed_in": "r²SCAN", "before_relaxation": {"source": "a calculated one from the Alexandria database", "space_group": "C2/m", "cell": {"a": 14.423, "b": 4.125, "c": 9.413, "beta": 119.87}, "sites": [["Mg", "2a", 0, 0, 0], ["Mg", "4i", 0.313, 0, 0.3063], ["Pd", "4i", 0.114, 0, 0.816], ["Pd", "4i", 0.322, 0, 0.7221], ["Al", "2c", 0, 0, 0.5], ["Al", "4i", 0.1601, 0, 0.4211], ["Al", "4i", 0.3195, 0, 0.9882], ["Al", "4i", 0.4912, 0, 0.7107]]}}, "notes_on_the_results": {"notes": ["No moments survive from a start with parallel spins."]}, "run_times": {"relaxation_and_ground_state": ["The learned potential PET-MAD, first guess at the structure, which DFT may not use (14 atoms): 12 s on 4 vCPUs (AMD EPYC).", "r²SCAN single point, 2 runs (14 atoms): 7 s (144 k-points, light settings) and 18 s (48 k-points, spin-polarised) on 4 vCPUs.", "r²SCAN single point, 2 runs (14 atoms): 7 s (400 k-points) and 9 s (144 k-points, spin-polarised, light settings) on 16 vCPUs (AMD EPYC).", "r²SCAN relaxation, 2 runs (14 atoms): 14 s (189 k-points, 10 steps) and 24 s (400 k-points, 6 steps) on 16 vCPUs (AMD EPYC).", "r²SCAN single point with band energies (14 atoms, 200 k-points, bands at 264 k-points): 10 s on 16 vCPUs (AMD EPYC).", "Together these used 20 vCPU-minutes."]}}